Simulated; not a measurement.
{"formula": "C14H12CuN2O8S2", "space_group": "P-1", "property": "effective masses", "method": {"name": "r²SCAN+rVV10 without spin–orbit coupling or phonons, as the bare bands' conductivity masses, averaged over each edge's carriers at 300 K", "program": "The DFT code and BoltzTraP2 26.3.1", "known_error": "We have no test on magnets or on bands as narrow as its electrons' and holes', whose masses depend strongly on the functional, and whose real carriers often hop as small polarons."}, "notes": ["A carrier's mass is the harmonic mean over directions.", "The distance to the next band is the least at one k-point, among the states within 0.1 eV of the edge.", "A density-of-states mass is that of one band with both spins which would hold as many carriers.", "The moments are held in their order, which a real crystal may have lost at 300 K. Another order, even of nearly the same energy, can halve or double a heavy mass.", "Values are capped at 50 mₑ. A heavier mass is only rough, and the interpolation's noise can make it far too light.", "Coordinates of k are in the reciprocal axes of the conventional cell.", "The remaining notes are on the crystal's structure and ground state.", "r²SCAN binds monovalent Cu in oxides too weakly against divalent Cu and the metal, by about 0.1 eV for each Cu atom in our test against measurement. So it makes Cu₂O unstable against CuO and Cu, though the real one is stable.", "Without a U, the gap in r²SCAN+rVV10 of a compound with moments on an open d shell can be several times too narrow.", "r²SCAN+rVV10 can choose the wrong magnetic order, or give one to a crystal that really has none."], "caution": "Some of these results are doubtful; see the notes after them.", "structure": {"cell": {"a": 4.892, "b": 7.911, "c": 10.329, "alpha": 96.57, "beta": 103.49, "gamma": 99.66}, "sites": [["N", "2i", 0.1969, 0.1186, 0.8709], ["H", "2i", 0.0025, 0.6845, 0.9819], ["H", "2i", 0.0905, 0.6374, 0.4789], ["H", "2i", 0.1978, 0.3693, 0.3675], ["H", "2i", 0.2719, 0.7747, 0.9286], ["H", "2i", 0.2744, 0.9246, 0.4272], ["H", "2i", 0.5054, 0.3882, 0.2093], ["Cu", "1a", 0, 0, 0], ["C", "2i", 0.2235, 0.6455, 0.4086], ["C", "2i", 0.2572, 0.2923, 0.8644], ["C", "2i", 0.2858, 0.4955, 0.3469], ["C", "2i", 0.3293, 0.809, 0.3817], ["C", "2i", 0.4371, 0.3334, 0.7705], ["C", "2i", 0.4576, 0.5046, 0.257], ["C", "2i", 0.4983, 0.8141, 0.2915], ["O", "2i", 0.0773, 0.7779, 0.9326], ["O", "2i", 0.0988, 0.9019, 0.6531], ["O", "2i", 0.1759, 0.4054, 0.9305], ["O", "2i", 0.4718, 0.0879, 0.1658], ["S", "2i", 0.325, 0.0061, 0.7624]], "relaxed_in": "r²SCAN+rVV10", "starting_structure": "a measured one from the Crystallography Open Database"}, "values": {"electron_mass_mₑ": "over 50", "electron_masses_by_direction_mₑ": {"at 4° from b": "over 50", "at 14° from a": "over 50", "at 6° from the normal to the ab plane": "over 50"}, "electron_density_of_states_mass_mₑ": 14, "effective_density_of_conduction_states_at_300_K_per_cm3": 1.3e+21, "conduction_bottom_at": "Γ", "distance_to_the_next_conduction_band_of_its_spin_eV": 1.38, "distance_to_the_conduction_bottom_of_the_other_spin_eV": 1.4, "hole_mass_mₑ": 12, "hole_masses_by_direction_mₑ": {"at 20° from [11−1]": 6.1, "at 31° from [1−11]": 13, "at 13° from [111]": 48}, "hole_density_of_states_mass_mₑ": 5.5, "effective_density_of_valence_states_at_300_K_per_cm3": 3.3e+20, "valence_top_at": "zone-boundary point k = (0.5, 0, 0)", "distance_to_the_next_valence_band_of_its_spin_eV": 0.01, "distance_to_the_valence_top_of_the_other_spin_eV": 0.11}, "ground_state": {"method": "r²SCAN+rVV10", "program": "dft", "energy_above_hull_meV_per_atom": 260, "magnetic_order": "ferromagnetic", "kind_of_order_is_decided_in_this_method": false}, "notes_on_the_results": {"notes": ["Electrons, whose edge lies at Γ: 67 mₑ at 4° from b, 220 at 14° from a and 2900 at 6° from the normal to the ab plane, with a harmonic mean of 150. Their density-of-states mass, that of one band with both spins which would hold as many carriers as all their valleys do, is 14.0 mₑ. At the edge's own wavevector, the next band of its spin lies 1.72 eV higher. Among the states within 0.1 eV of the edge, that vertical distance falls to about 1.38 eV. The other spin's edge lies about 1.40 eV higher.", "The gap of these bands, 1.95 eV, is well under HSE06's, 3.80, but HSE06 can overstate the gaps of such compounds, so either may be the nearer.", "The remaining notes are on the crystal's structure and ground state.", "The magnetic order is undecided, since the lowest states are too close to rank with confidence."]}, "run_times": {"this_property": ["r²SCAN+rVV10 single point with band energies, 5 runs (39 atoms, 120 k-points, spin-polarised): from 42 s (bands at 82 k-points) to 85 s (bands at 296 k-points) on 16 vCPUs (AMD EPYC), summing to 5.6 min.", "BoltzTraP2, band interpolation and Boltzmann transport (39 atoms, 9 bands, 588 irreducible k-points): 10 s on 4 vCPUs (AMD EPYC).", "Together these used 91 vCPU-minutes."]}}